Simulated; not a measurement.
{"formula": "BaLu2O4", "space_group": "Fd-3m", "property": "infrared spectrum", "method": {"name": "r²SCAN, from the harmonic vibrations at Γ and the Born charges", "program": "dft", "known_error": "In our tests of r²SCAN on 200 measured infrared and Raman lines of 41 crystals, half of the frequencies were within 1.6% and nine in ten within 7%, soft ones worst, but no intensity was compared with a measurement."}, "notes": ["By symmetry, the optical modes are A1g + Eg + 3T2g, seen in Raman spectra alone; 4T1u, seen in infrared spectra alone; and 2A2u + 2Eu + T1g + 2T2u, seen in neither.", "Only a few kinds of bond are examined in naming a mode's motion, so it may also stretch others.", "The lines are at their harmonic, transverse frequencies. Stability away from Γ wasn't calculated. Intensities are areas, averaged over directions and for a mole of the formula as it's written. A relative one has the largest as 100, and is null where symmetry forbids the line. Only the main shares of the kinetic energy are given.", "The remaining notes are on the crystal's structure and ground state.", "The gap in r²SCAN is typically 20 to 30% too narrow, by our tests."], "caution": "The crystal's structure or ground state is in some doubt; see the notes after the results.", "structure": {"origin_choice": 2, "cell": {"a": 9.787}, "sites": [["Ba", "8a", 0.125, 0.125, 0.125], ["Lu", "16d", 0.5, 0.5, 0.5], ["O", "32e", 0.2714, 0.2714, 0.2714]], "relaxed_in": "r²SCAN", "starting_structure": "a calculated one from the Open Quantum Materials Database"}, "values": {"infrared_active_lines": 4, "strongest_line_cm-1": 259, "its_intensity_km_per_mol": 3319, "total_intensity_km_per_mol": 5194, "highest_polar_longitudinal_frequency_cm-1": 541, "lines": [{"frequency_cm-1": 85, "symmetry": "T2u", "relative_intensity": null, "raman_active": false, "kinetic_energy": "Lu 96%"}, {"frequency_cm-1": 99, "symmetry": "T1u", "relative_intensity": 0, "raman_active": false, "kinetic_energy": "Ba 51%, Lu 46%"}, {"frequency_cm-1": 114, "symmetry": "T2g", "relative_intensity": null, "raman_active": true, "kinetic_energy": "Ba 97%"}, {"frequency_cm-1": 129, "symmetry": "Eu", "relative_intensity": null, "raman_active": false, "kinetic_energy": "Lu 100%"}, {"frequency_cm-1": 175, "symmetry": "T1u", "relative_intensity": 26, "raman_active": false, "kinetic_energy": "Lu 67%, Ba 21%"}, {"frequency_cm-1": 223, "symmetry": "A2u", "relative_intensity": null, "raman_active": false, "kinetic_energy": "Lu 100%"}, {"frequency_cm-1": 247, "symmetry": "T2u", "relative_intensity": null, "raman_active": false, "kinetic_energy": "O 96%", "motion": "stretches Lu–O"}, {"frequency_cm-1": 259, "symmetry": "T1u", "relative_intensity": 100, "raman_active": false, "kinetic_energy": "O 76%, Lu 23%", "motion": "stretches Lu–O"}, {"frequency_cm-1": 312, "symmetry": "T1g", "relative_intensity": null, "raman_active": false, "kinetic_energy": "O 100%", "motion": "stretches Lu–O"}, {"frequency_cm-1": 363, "symmetry": "Eg", "relative_intensity": null, "raman_active": true, "kinetic_energy": "O 100%", "motion": "stretches Lu–O"}, {"frequency_cm-1": 387, "symmetry": "Eu", "relative_intensity": null, "raman_active": false, "kinetic_energy": "O 100%", "motion": "stretches Lu–O"}, {"frequency_cm-1": 406, "symmetry": "T2g", "relative_intensity": null, "raman_active": true, "kinetic_energy": "O 97%"}, {"frequency_cm-1": 413, "symmetry": "T1u", "relative_intensity": 31, "raman_active": false, "kinetic_energy": "O 96%"}, {"frequency_cm-1": 511, "symmetry": "T2g", "relative_intensity": null, "raman_active": true, "kinetic_energy": "O 100%", "motion": "stretches Lu–O"}, {"frequency_cm-1": 540, "symmetry": "A2u", "relative_intensity": null, "raman_active": false, "kinetic_energy": "O 100%"}, {"frequency_cm-1": 593, "symmetry": "A1g", "relative_intensity": null, "raman_active": true, "kinetic_energy": "O 100%"}]}, "ground_state": {"method": "r²SCAN", "program": "dft", "energy_above_hull_meV_per_atom": 45, "magnetic_order": "none"}, "notes_on_the_results": {"notes": ["The Born charges, as means over directions and each element's atoms, are 2.75 for Ba, 3.62 for Lu and −2.50 for O. A line's dipole needn't follow from the mean Born charges, since their principal values run from 2.98 to 4.90 for Lu. A flat surface's strongest phonon polariton, at which the permittivity is −1, lies at 506 cm⁻¹, and most of its motion is that of lines of higher frequency than the one at 259 cm⁻¹.", "The remaining notes are on the crystal's structure and ground state.", "Another structure of this formula, one from the Materials Project in space group Pnma, lies 45 meV per atom below the crystal."]}, "run_times": {"this_property": ["r²SCAN DFPT Γ-point phonons, permittivity and Born charges with their ground state (14 atoms, 4×4×4 k-mesh, further k-points of its own for the field's response): 52 s on 16 vCPUs (Intel Xeon)."]}}